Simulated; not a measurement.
{"formula": "LaRu4Sb12", "space_group": "Im-3", "property": "relaxed structure and ground state", "method": {"name": "rVV10", "program": "VASP 6.6.1", "in_general": "The crystal is relaxed with density functional theory in VASP, a plane-wave PAW code, using rVV10, a nonlocal van der Waals functional, with spin. DFT starts from a learned potential's guess (PET-MAD or PET-OMat) where that lies near the starting structure, and from the starting structure too where the guess goes far. A few collinear magnetic orders are tried wherever a moment survives, and the relaxation keeps the starting symmetry unless such an order lowers it. All this is at 0 K, for perfectly ordered crystals, without zero-point energy, spin–orbit coupling or a Hubbard U. VASP gives the energies, forces and stresses, and our own optimiser moves the atoms and the cell, with the stress corrected for the finite cutoff."}, "structure": {"cell": {"a": 9.501}, "sites": [["La", "2a", 0, 0, 0], ["Ru", "8c", 0.25, 0.25, 0.25], ["Sb", "24g", 0, 0.1578, 0.3401]], "relaxed_in": "rVV10", "starting_structure": "a calculated one from the Materials Project", "before_relaxation": {"space_group": "Im-3", "cell": {"a": 9.337}, "sites": [["La", "2a", 0, 0, 0], ["Ru", "8c", 0.25, 0.25, 0.25], ["Sb", "24g", 0, 0.1586, 0.3412]]}}, "values": {"volume_Å3_per_atom": 25.22, "density_g_per_cm3": 7.76, "formation_energy_eV_per_atom": -0.272, "band_gap_eV": 0.0, "magnetic_order": "none"}, "notes_on_the_results": {"notes": ["Relaxed LaRu₄Sb₁₂: space group Im-3, 17 atoms in the primitive cell, 25.22 Å³ per atom, 7.76 g/cm³", "Neighbours: La has 12 Sb at 3.56 Å [distorted icosahedron]. Ru has 6 Sb at 2.67 Å [octahedron, angles 84 to 96°]. Sb has 2 Ru at 2.67 Å (125° apart), 2 Sb at 3.00 and 3.04 Å and 1 La at 3.56 Å.", "Formation energy: −0.272 eV per atom, from double hcp La (space group P6_3/mmc), hcp Ru (space group P6_3/mmc) and rhombohedral Sb (space group R-3m).", "Magnetism: no moments survive from a start with parallel spins.", "Band gap (rVV10): none, so it is a metal. The density of states at the Fermi level, averaged over about 0.1 eV, is 0.58 per eV per atom."]}, "run_times": {"this_calculation": ["VASP, rVV10 single point, 2 runs (17 atoms): 2.1 min (3×3×3 k-mesh, spin-polarised, light settings) and 3.2 min (5×5×5 k-mesh) on 32 vCPUs (AMD EPYC).", "The learned potential PET-OMat, finite-difference Hessian to precondition DFT's relaxation (17 atoms): 11 s on 4 vCPUs (AMD EPYC).", "VASP, rVV10 relaxation (17 atoms, 4×4×4 k-mesh, 3 steps): 4.9 min on 32 vCPUs (Intel Xeon).", "VASP, rVV10 single point with band energies (17 atoms, 5×5×5 k-mesh, bands at 23 k-points): 7.7 min on 32 vCPUs (AMD EPYC).", "Together these used 9.6 vCPU-hours."]}}